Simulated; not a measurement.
{"series": "Ions by the loss of NEt2 from Te(NEt2)X, in the gas", "what_changes": "the ligand X", "about": "These values are gathered from the members' own records, and the series may have further members that aren't given here. A pair of members is compared in the methods that have both. The methods disagree on it if two put it in opposite orders, each by more than any stated margin, and it's otherwise too close to tell if one is within that margin. Signs are counted likewise. A percentage is null where the mean size is within the margin. Agreement between methods doesn't show that they're right.", "quantities": [{"quantity": "the threshold at 0 K of dissociative attachment, with the electron on what is lost, in eV", "methods_and_checks": ["A threshold is the least energy that an electron has to bring for the parts at rest, with no barrier or resonance calculated, and a negative one means that the step gives out energy. Single points in PySCF, in a triple-zeta basis with diffuse functions (quadruple zeta for CCSD(T)), on ωB97X-D3(BJ) structures, with a shared spin–orbit shift and, unless the value is vertical, zero-point energy. A member may never have been made. Each ion has the lowest form that any start reached. Other isomers weren't searched for, and may lie lower. Thresholds of attachment aren't checked against measurements."], "members": [{"member": "e⁻ + TeH(NEt2) → TeH + NEt2⁻ (X = H)", "ωB97M-V": 0.92, "PBE0-D3(BJ)": 0.98, "r²SCAN-D4": 0.8, "B2GP-PLYP-D3(BJ)": 0.98, "CCSD(T)": 0.94}, {"member": "e⁻ + TeMe(NEt2) → TeMe + NEt2⁻ (X = Me)", "ωB97M-V": 0.96, "PBE0-D3(BJ)": 1.01, "r²SCAN-D4": 0.83, "B2GP-PLYP-D3(BJ)": 1.02, "CCSD(T)": 0.99}, {"member": "e⁻ + TeCl(NEt2) → TeCl + NEt2⁻ (X = Cl)", "ωB97M-V": 1.24, "PBE0-D3(BJ)": 1.32, "r²SCAN-D4": 1.17, "B2GP-PLYP-D3(BJ)": 1.35, "CCSD(T)": 1.29}, {"member": "e⁻ + Te(NH2)(NEt2) → Te(NH2) + NEt2⁻ (X = NH2, amido)", "ωB97M-V": 1.12, "PBE0-D3(BJ)": 1.15, "r²SCAN-D4": 0.97, "B2GP-PLYP-D3(BJ)": 1.17, "CCSD(T)": 1.17}, {"member": "e⁻ + Te(NEt2)(OH) → Te(OH) + NEt2⁻ (X = OH, hydroxo)", "ωB97M-V": 1.26, "PBE0-D3(BJ)": 1.31, "r²SCAN-D4": 1.16, "B2GP-PLYP-D3(BJ)": 1.33, "CCSD(T)": 1.31}], "agreement": {"margin": 0.05, "all methods": {"on_each_member's_sign": {"agree": 5, "disagree": 0}, "on_each_pair's_order": {"agree": 8, "disagree": 0, "too_close_to_tell": 2}}, "PBE0-D3(BJ) against ωB97M-V": {"on_each_member's_sign": {"agree": 5, "disagree": 0}, "on_each_pair's_order": {"agree": 8, "disagree": 0, "too_close_to_tell": 2}, "mean_difference": 0.054, "mean_absolute_difference_as_percent_of_the_mean_size": 4.9, "mean_absolute_difference_in_changes_between_members_as_percent_of_their_mean_size": 11.5}, "r²SCAN-D4 against ωB97M-V": {"on_each_member's_sign": {"agree": 5, "disagree": 0}, "on_each_pair's_order": {"agree": 8, "disagree": 0, "too_close_to_tell": 2}, "mean_difference": -0.114, "mean_absolute_difference_as_percent_of_the_mean_size": 10.4, "mean_absolute_difference_in_changes_between_members_as_percent_of_their_mean_size": 19.8}, "B2GP-PLYP-D3(BJ) against ωB97M-V": {"on_each_member's_sign": {"agree": 5, "disagree": 0}, "on_each_pair's_order": {"agree": 8, "disagree": 0, "too_close_to_tell": 2}, "mean_difference": 0.07, "mean_absolute_difference_as_percent_of_the_mean_size": 6.4, "mean_absolute_difference_in_changes_between_members_as_percent_of_their_mean_size": 13.5}, "CCSD(T) against ωB97M-V": {"on_each_member's_sign": {"agree": 5, "disagree": 0}, "on_each_pair's_order": {"agree": 8, "disagree": 0, "too_close_to_tell": 2}, "mean_difference": 0.04, "mean_absolute_difference_as_percent_of_the_mean_size": 3.6, "mean_absolute_difference_in_changes_between_members_as_percent_of_their_mean_size": 8.3}}}, {"quantity": "the threshold at 0 K of dissociative ionisation, in eV", "methods_and_checks": ["A threshold is the least energy that an electron has to bring for the parts at rest, with no barrier or resonance calculated, and a negative one means that the step gives out energy. Single points in PySCF, in a triple-zeta basis with diffuse functions (quadruple zeta for CCSD(T)), on ωB97X-D3(BJ) structures, with a shared spin–orbit shift and, unless the value is vertical, zero-point energy. A member may never have been made. Each ion has the lowest form that any start reached. Other isomers weren't searched for, and may lie lower. The check that follows covers only the members that are marked as within it. On 16 measured thresholds of dissociative ionisation (of halomethanes, three hydrides and three carbonyls), ωB97M-V is off by a mean of 0.25 eV (2.1%), which passes the limit of 3% that was set beforehand, as do its trends."], "members": [{"member": "e⁻ + TeH(NEt2) → TeH⁺ + NEt2 + 2 e⁻ (X = H)", "ωB97M-V": 10.65, "PBE0-D3(BJ)": 10.62, "r²SCAN-D4": 10.46, "B2GP-PLYP-D3(BJ)": 10.63, "CCSD(T)": 10.67}, {"member": "e⁻ + TeMe(NEt2) → TeMe⁺ + NEt2 + 2 e⁻ (X = Me)", "ωB97M-V": 9.99, "PBE0-D3(BJ)": 9.92, "r²SCAN-D4": 9.74, "B2GP-PLYP-D3(BJ)": 9.99, "CCSD(T)": 10.06}, {"member": "e⁻ + TeCl(NEt2) → TeCl⁺ + NEt2 + 2 e⁻ (X = Cl)", "ωB97M-V": 10.79, "PBE0-D3(BJ)": 10.73, "r²SCAN-D4": 10.56, "B2GP-PLYP-D3(BJ)": 10.83, "CCSD(T)": 10.87}, {"member": "e⁻ + Te(NH2)(NEt2) → Te(NH2)⁺ + NEt2 + 2 e⁻ (X = NH2, amido)", "note": "The methods disagree on the spin of Te(NH2)⁺: the singlet is lower in ωB97M-V, by up to 0.02 eV. The relaxed Te(NH2)⁺ is taken as the triplet in every method.", "ωB97M-V": 9.93, "PBE0-D3(BJ)": 9.84, "r²SCAN-D4": 9.65, "B2GP-PLYP-D3(BJ)": 9.93, "CCSD(T)": 10.04}, {"member": "e⁻ + Te(NEt2)(OH) → Te(OH)⁺ + NEt2 + 2 e⁻ (X = OH, hydroxo)", "ωB97M-V": 10.54, "PBE0-D3(BJ)": 10.47, "r²SCAN-D4": 10.3, "B2GP-PLYP-D3(BJ)": 10.54, "CCSD(T)": 10.62}], "agreement": {"margin": 0.05, "all methods": {"on_each_member's_sign": {"agree": 5, "disagree": 0}, "on_each_pair's_order": {"agree": 8, "disagree": 0, "too_close_to_tell": 2}}, "PBE0-D3(BJ) against ωB97M-V": {"on_each_member's_sign": {"agree": 5, "disagree": 0}, "on_each_pair's_order": {"agree": 10, "disagree": 0}, "mean_difference": -0.064, "mean_absolute_difference_as_percent_of_the_mean_size": 0.6, "mean_absolute_difference_in_changes_between_members_as_percent_of_their_mean_size": 5.5}, "r²SCAN-D4 against ωB97M-V": {"on_each_member's_sign": {"agree": 5, "disagree": 0}, "on_each_pair's_order": {"agree": 10, "disagree": 0}, "mean_difference": -0.238, "mean_absolute_difference_as_percent_of_the_mean_size": 2.3, "mean_absolute_difference_in_changes_between_members_as_percent_of_their_mean_size": 8.4}, "B2GP-PLYP-D3(BJ) against ωB97M-V": {"on_each_member's_sign": {"agree": 5, "disagree": 0}, "on_each_pair's_order": {"agree": 10, "disagree": 0}, "mean_difference": 0.004, "mean_absolute_difference_as_percent_of_the_mean_size": 0.1, "mean_absolute_difference_in_changes_between_members_as_percent_of_their_mean_size": 5.0}, "CCSD(T) against ωB97M-V": {"on_each_member's_sign": {"agree": 5, "disagree": 0}, "on_each_pair's_order": {"agree": 8, "disagree": 0, "too_close_to_tell": 2}, "mean_difference": 0.072, "mean_absolute_difference_as_percent_of_the_mean_size": 0.7, "mean_absolute_difference_in_changes_between_members_as_percent_of_their_mean_size": 8.0}}}, {"quantity": "the threshold at 0 K of dissociative attachment, with the electron on what remains, in eV", "methods_and_checks": ["A threshold is the least energy that an electron has to bring for the parts at rest, with no barrier or resonance calculated, and a negative one means that the step gives out energy. Single points in PySCF, in a triple-zeta basis with diffuse functions (quadruple zeta for CCSD(T)), on ωB97X-D3(BJ) structures, with a shared spin–orbit shift and, unless the value is vertical, zero-point energy. A member may never have been made. Each ion has the lowest form that any start reached. Other isomers weren't searched for, and may lie lower. Thresholds of attachment aren't checked against measurements."], "members": [{"member": "e⁻ + TeH(NEt2) → TeH⁻ + NEt2 (X = H)", "ωB97M-V": -0.39, "PBE0-D3(BJ)": -0.42, "r²SCAN-D4": -0.59, "B2GP-PLYP-D3(BJ)": -0.29, "CCSD(T)": -0.33}, {"member": "e⁻ + TeMe(NEt2) → TeMe⁻ + NEt2 (X = Me)", "ωB97M-V": 0.01, "PBE0-D3(BJ)": -0.01, "r²SCAN-D4": -0.18, "B2GP-PLYP-D3(BJ)": 0.09, "CCSD(T)": 0.06}, {"member": "e⁻ + TeCl(NEt2) → TeCl⁻ + NEt2 (X = Cl)", "ωB97M-V": -0.4, "PBE0-D3(BJ)": -0.36, "r²SCAN-D4": -0.47, "B2GP-PLYP-D3(BJ)": -0.25, "CCSD(T)": -0.3}, {"member": "e⁻ + Te(NH2)(NEt2) → Te(NH2)⁻ + NEt2 (X = NH2, amido)", "ωB97M-V": 0.24, "PBE0-D3(BJ)": 0.22, "r²SCAN-D4": 0.07, "B2GP-PLYP-D3(BJ)": 0.33, "CCSD(T)": 0.29}, {"member": "e⁻ + Te(NEt2)(OH) → Te(OH)⁻ + NEt2 (X = OH, hydroxo)", "ωB97M-V": 0.15, "PBE0-D3(BJ)": 0.15, "r²SCAN-D4": 0.03, "B2GP-PLYP-D3(BJ)": 0.26, "CCSD(T)": 0.23}], "agreement": {"margin": 0.05, "all methods": {"on_each_member's_sign": {"agree": 3, "disagree": 1, "too_close_to_tell": 1}, "on_each_pair's_order": {"agree": 8, "disagree": 0, "too_close_to_tell": 2}}, "PBE0-D3(BJ) against ωB97M-V": {"on_each_member's_sign": {"agree": 4, "disagree": 0, "too_close_to_tell": 1}, "on_each_pair's_order": {"agree": 9, "disagree": 0, "too_close_to_tell": 1}, "mean_difference": -0.006, "mean_absolute_difference_as_percent_of_the_mean_size": 9.2, "mean_absolute_difference_in_changes_between_members_as_percent_of_their_mean_size": 8.8}, "r²SCAN-D4 against ωB97M-V": {"on_each_member's_sign": {"agree": 3, "disagree": 0, "too_close_to_tell": 2}, "on_each_pair's_order": {"agree": 8, "disagree": 0, "too_close_to_tell": 2}, "mean_difference": -0.15, "mean_absolute_difference_as_percent_of_the_mean_size": 63.0, "mean_absolute_difference_in_changes_between_members_as_percent_of_their_mean_size": 18.1}, "B2GP-PLYP-D3(BJ) against ωB97M-V": {"on_each_member's_sign": {"agree": 4, "disagree": 0, "too_close_to_tell": 1}, "on_each_pair's_order": {"agree": 9, "disagree": 0, "too_close_to_tell": 1}, "mean_difference": 0.106, "mean_absolute_difference_as_percent_of_the_mean_size": 44.5, "mean_absolute_difference_in_changes_between_members_as_percent_of_their_mean_size": 8.8}, "CCSD(T) against ωB97M-V": {"on_each_member's_sign": {"agree": 4, "disagree": 0, "too_close_to_tell": 1}, "on_each_pair's_order": {"agree": 9, "disagree": 0, "too_close_to_tell": 1}, "mean_difference": 0.068, "mean_absolute_difference_as_percent_of_the_mean_size": 28.6, "mean_absolute_difference_in_changes_between_members_as_percent_of_their_mean_size": 7.1}}}]}